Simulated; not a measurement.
{"title": "Bi dissolved in ε-TaN", "series": ["Bi in conducting nitrides, on a metal's site", "Bi in conducting nitrides, on a non-metal's site", "Guests in ε-TaN, on the N site", "Guests in ε-TaN, on the Ta site"], "method": "Plane-wave PAW DFT in our DFT code, in a neutral periodic cell of the ideal crystal, of fixed size, at 0 K, with no zero-point energy or spin–orbit coupling. The learned potential PET-OMat-S 1.0 proposed starting structures, and gives none of the values. r²SCAN relaxed them with quicker settings: a 2×2×2 k-mesh, a smearing of 0.2 eV, coarser grids, larger cores for a host's late metals, and plane waves that fade out around 390 eV. r²SCAN's energies are single points at those structures, on a 5×4×4 mesh (interpolated from a coarser one) with that cutoff at 510 eV and a search for lower electronic and magnetic states, and are extrapolated from a smearing of 0.1 eV to none. PBEsol, RPBE and optB86b-vdW gave single points on the coarse mesh, with spin only where r²SCAN has moments and with those structures stretched to each one's own lattice, and take r²SCAN's correction for the mesh. Tantalum has 13 valence electrons.", "definitions": "A solution energy is that of putting one guest atom in the crystal, and is positive where that costs energy. The guest comes from rhombohedral Bi. A removed host atom goes to a reservoir at either of two limits. Each is where the host meets that pure element (body-centred cubic Ta; N₂ gas) or, if that comes first, where the other element's vacancies cost nothing. Each method has its own limits, which are named as in r²SCAN. These are outer bounds, which ignore antisites, the host's other compounds and any that the guest would form. A relaxation volume is by how much the defect would swell the crystal at a fixed shape (which the bulk modulus also assumes), from the cell's pressure. The strain energy is roughly what that swelling would take off the solution energy, and hasn't been taken off. A route's highest saddle includes the making of any vacancy, and so is its activation energy in equilibrium, along its easiest direction. Routes and sites that aren't listed aren't compared, and may be lower.", "known_errors": "These solution energies haven't been checked against measurements. In compounds, activation energies were on average 51% off the measured ones, and 9 of 10 were too high. That misses our mark for the values. In tests, a final mesh 1.6 times as dense moved 9 solution energies by 0.03 eV on average (0.9% of their size, and 0.06 eV at most). Cells of twice the size moved 15 solution energies by 0.05 eV on average (1.4% of their size, and 0.19 eV at most). VASP in our DFT code's place moved 9 solution energies by 0.01 eV on average (0.3% of their size, and 0.03 eV at most).", "doubts": ["Some of these results are doubtful; see the notes after them."], "host": {"name": "ε-TaN", "structure": "the hexagonal ε phase", "space_group": "P-62m (189)", "r²SCAN lattice constants, Å": [5.201, 5.201, 2.909], "r²SCAN bulk modulus, GPa": 324, "supercell": "270 sites, at least 14.55 Å from their images", "formation energy, eV per atom": {"r²SCAN": -1.35, "PBEsol": -1.34, "RPBE": -0.98, "optB86b-vdW": -1.34}, "r²SCAN mean Bader charges, e": {"Ta": 1.72, "N": -1.72}, "r²SCAN chemical potentials, in eV from the pure elements'": {"Ta-rich": {"Ta": 0.0, "N": -2.7}, "N-rich": {"Ta": -2.7, "N": 0.0}}}, "sites": {"on the Ta site": {"solution energy, eV": {"against pure Ta": {"r²SCAN": 5.55, "PBEsol": 5.03, "RPBE": 5.08, "optB86b-vdW": 5.08}, "Ta-rich": {"r²SCAN": 5.55, "PBEsol": 5.03, "RPBE": 5.08, "optB86b-vdW": 5.08}, "N-rich": {"r²SCAN": 2.85, "PBEsol": 2.35, "RPBE": 3.11, "optB86b-vdW": 2.4}}, "agreement": "r²SCAN, PBEsol, RPBE and optB86b-vdW put its value against pure Ta from 5.03 to 5.55 eV, a spread of 9% of r²SCAN's value.", "in r²SCAN": {"guest's nearest atoms' distances, Å": {"N": [2.28, 2.28, 2.28], "Ta": [2.96, 2.96]}, "guest's Bader charge, e": 0.74, "guest's Bader volume, Å³": 18.9, "guest's moment, μB": 0.0, "relaxation volume, Å³": 6.8, "those distances in the perfect crystal, Å": {"N": [2.04, 2.04, 2.04]}, "guest's distance from the site, Å": 0.0, "largest move of a host atom, Å": 0.24, "strain energy of the fixed cell, eV": 0.02, "atoms around the guest (x y z from it, Å)": "N -1.14 -1.97 0.00; N -1.14 1.97 0.00; N 2.28 0.00 0.00; Ta 0.00 0.00 2.96; Ta 0.00 0.00 -2.96; N -3.15 0.00 0.00; N 1.58 -2.73 0.00; N 1.58 2.73 0.00; Ta -2.63 1.53 1.46; Ta -2.63 -1.53 1.46; Ta -2.63 1.53 -1.46; Ta -2.63 -1.53 -1.46; Ta 2.65 -1.52 1.46; Ta 2.65 1.52 1.46; Ta 2.65 -1.52 -1.46; Ta 2.65 1.52 -1.46; Ta -0.01 -3.05 1.46; Ta -0.01 3.05 1.46; Ta -0.01 -3.05 -1.46; Ta -0.01 3.05 -1.46", "each Wyckoff site's energy over the lowest, with the quicker settings, eV": [["1a", 0.0], ["2d", 2.06]]}}, "on the N site": {"solution energy, eV": {"against pure N": {"r²SCAN": 13.36, "PBEsol": 12.85, "RPBE": 12.09, "optB86b-vdW": 12.81}, "Ta-rich": {"r²SCAN": 10.66, "PBEsol": 10.16, "RPBE": 10.12, "optB86b-vdW": 10.13}, "N-rich": {"r²SCAN": 13.36, "PBEsol": 12.85, "RPBE": 12.09, "optB86b-vdW": 12.81}}, "agreement": "r²SCAN, PBEsol, RPBE and optB86b-vdW put its value against pure N from 12.09 to 13.36 eV, a spread of 10% of r²SCAN's value.", "in r²SCAN": {"guest's nearest atoms' distances, Å": {"Ta": [2.46, 2.57, 2.57, 2.67, 2.67, 3.05], "N": [2.84, 2.85, 2.88, 3.17]}, "guest's Bader charge, e": -0.74, "guest's Bader volume, Å³": 21.3, "guest's moment, μB": 0.0, "relaxation volume, Å³": 24.7, "those distances in the perfect crystal, Å": {"Ta": [2.04, 2.16, 2.16, 2.16, 2.16]}, "guest's distance from the site, Å": 0.66, "largest move of a host atom, Å": 1.06, "strain energy of the fixed cell, eV": 0.2, "atoms around the guest (x y z from it, Å)": "Ta 1.18 -2.05 0.67; Ta 0.84 2.00 -1.37; Ta -2.15 0.27 -1.37; Ta -2.04 0.25 1.71; Ta 0.80 1.89 1.71; N 2.36 1.57 0.20; N -2.55 -1.26 0.20; N -0.35 0.61 -2.79; Ta 0.67 -1.17 -2.74; N -0.31 0.53 3.11; N 2.97 -1.21 0.19; N -0.44 -3.18 0.19; N 0.17 3.32 0.20; N -2.96 1.51 0.20"}}}, "compared": {"Ta-rich": {"lowest of these sites": {"r²SCAN": "Ta site", "PBEsol": "Ta site", "RPBE": "Ta site", "optB86b-vdW": "Ta site"}, "each route's highest saddle over the guest on its lowest site, eV": {"by Ta vacancies": {"r²SCAN": 7.65, "PBEsol": 7.66, "RPBE": 6.69, "optB86b-vdW": 7.46}}}, "N-rich": {"lowest of these sites": {"r²SCAN": "Ta site", "PBEsol": "Ta site", "RPBE": "Ta site", "optB86b-vdW": "Ta site"}, "each route's highest saddle over the guest on its lowest site, or in a pair with a vacancy where that lies lower, eV": {"by Ta vacancies": {"r²SCAN": 4.95, "PBEsol": 4.97, "RPBE": 4.73, "optB86b-vdW": 4.78}}, "such a pair's depth under the lowest site, with its vacancy paid for and with no clusters, eV": {"on Ta sites": {"r²SCAN": 0.0, "PBEsol": -0.14, "RPBE": -0.11, "optB86b-vdW": -0.07}}}}, "notes_on_the_results": {"doubts": ["The route by Ta vacancies has doubts, which its own record lists."]}, "run_times": ["r²SCAN relaxation of the perfect supercell, in our DFT code (270 atoms): 568 s on 16 vCPUs (AMD EPYC).", "r²SCAN single points at the full cutoff, on the fine mesh with a search for lower electronic states, and on the coarse mesh, in our DFT code (270 atoms): 63 s on one H200.", "single points in PBEsol, RPBE, optB86b-vdW, in our DFT code (270 atoms): 1,193 s on 8 vCPUs (AMD EPYC).", "relaxations of a reference crystal or molecule in each functional, in our DFT code, 8 runs (1 to 6 atoms): 5 to 84 s each on 8 vCPUs (AMD EPYC, Intel Xeon).", "a search for single sites' forms with the learned potential PET-OMat-S 1.0, which only proposes structures, 2 runs (270 atoms): 233 to 395 s each on 4 vCPUs (AMD EPYC).", "r²SCAN relaxations of one site, in our DFT code, 2 runs (270 atoms): 974 to 1,191 s each on 8 vCPUs (AMD EPYC 9755).", "r²SCAN single points at the full cutoff, on the fine mesh with a search for lower electronic states, and on the coarse mesh, in our DFT code, 2 runs (270 atoms): 80 to 93 s each on one H100.", "single points in PBEsol, RPBE, optB86b-vdW, in our DFT code, 2 runs (270 atoms): 21 s each on one H100."]}